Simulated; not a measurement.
{"formula": "Fe5Sn", "space_group": "P-3m1", "property": "magnetocrystalline anisotropy and orbital moments", "method": {"name": "r²SCAN with spin–orbit coupling, in the projected form, by second variation, summed by tetrahedra", "program": "dft", "known_error": "On 20 ferromagnetic metals in our tests, given their measured structures and orders, it had the measured easy direction for 16 and the anisotropy constant within a factor of two for 10, but another order can reverse its sign. r²SCAN has no unique form for spins that can tilt. On 60 random magnets with small cells, in the DFT code but with smearing, older PAW data and coarser k-meshes, the spin–orbit part in its multicollinear form, which we trust less, differed from the projected form's by a median of 21%, and had the other sign for 6. In the projected form, second variation came within 10% of self-consistent runs for 56 of the 58 of those that had both."}, "notes": ["Spin–orbit coupling is added to the collinear state by second variation. In r²SCAN the spin moments within atomic spheres are Fe1 2.88, Fe2 2.78, Fe3 2.66, Sn −0.07 μB.", "The anisotropy field is 2K/M, the magnetic hardness is √(K/μ₀M²), and the bound on the energy product is for a coercivity as large as that field.", "The anisotropy is for 0 K, and includes the dipolar energy. We haven't tested the orbital moments against measurements.", "An element's sites are numbered as they come in the structure.", "The remaining notes are on the crystal's structure and ground state.", "r²SCAN puts the magnetic metals Cr, Fe and Co too low in energy beside many of their compounds, so one that has been made can seem unstable, most of all where that element is among its competing phases. r²SCAN puts grey tin, the reference for Sn, about 0.1 eV per atom too far below white tin, the metal (against the real difference in Mehl et al., arXiv:2010.07168). So a metal's formation energy can be about 0.1 eV too high for each Sn atom, as our fit to measured intermetallics also finds, with a wide scatter. That changes its energy above the hull only where elemental Sn is a competing phase.", "r²SCAN can give a metal moments that are too large, or that the real one lacks, and can choose the wrong order."], "values": {"anisotropy_constant_MJ_per_m3": 1.37, "anisotropy_energy_meV_per_magnetic_atom": 0.14, "easy_axis": "c", "direction_is_clear_of_the_k_point_error": true, "anisotropy_field_T": 1.8, "magnetic_hardness_parameter": 0.68, "bound_on_the_energy_product_kJ_per_m3": 750, "spin_magnetisation_T": 1.94, "orbital_moments_μB": {"spins along c": {"Fe1": 0.072, "Fe2": 0.05, "Fe3": 0.083, "Sn": 0.004}, "spins along a": {"Fe1": 0.06, "Fe2": 0.05, "Fe3": 0.063, "Sn": 0.004}}}, "structure": {"cell": {"a": 4.176, "c": 5.222}, "sites": [["Fe", "1a", 0, 0, 0], ["Fe", "2d", "1/3", "2/3", 0.1717], ["Fe", "2d", "1/3", "2/3", 0.7068], ["Sn", "1b", 0, 0, 0.5]], "relaxed_in": "r²SCAN", "starting_structure": "a calculated one from the Alexandria database"}, "ground_state": {"method": "r²SCAN", "program": "dft", "energy_above_hull_meV_per_atom": 49, "magnetic_order": "ferromagnetic"}, "notes_on_the_results": {"notes": ["The easy axis is c. Spins at right angles to it, along a, cost 0.135 meV per magnetic atom more, so K = 1.37 MJ/m³, to within about 0.06 from the k-points and how they are summed.", "In meV per magnetic atom, the energy along a less that along c is made of +0.140 from spin–orbit coupling in second variation with smearing, +0.009 from removing the smearing and −0.014 from the dipolar fields between the atoms (without a sample's shape). Half the change in each element's spin–orbit energy is Fe +0.134, Sn +0.004. That splits what two elements cause together equally between them, and would add up to the first part if second order were exact.", "Orbital moments are means over a site's atoms, projected on orthogonalised (Löwdin) atomic orbitals, in second variation, and positive where parallel to the atom's spin.", "The dipolar part is summed over the spin density of the run without spin–orbit coupling. It leaves out each atom's field on itself, taking an atom to be all the points that lie nearest to it.", "In its projected form, r²SCAN sees the spin density only along the direction that is being tested, so a tilt of the spins away from that direction has no exchange field.", "The finest k-mesh has 4,200 points. The directions' energies are summed on it by tetrahedra, which have no smearing but converge more slowly with the k-mesh. The density, the spin and orbital moments and the elements' shares have a Gaussian smearing of 0.1 eV. The PAW data and the cutoff, of 561 eV, are the defaults of the DFT code."]}, "run_times": {"this_property": ["r²SCAN single point (6 atoms, 525 k-points, spin-polarised): 30 s on 4 vCPUs (Intel Xeon).", "NumPy and SciPy, dipolar sum over the spin density: 7 s on 4 vCPUs (Intel Xeon).", "r²SCAN single point with force-theorem magnetic anisotropy, continued from the converged state (6 atoms, 525 k-points, 4,200-point k-mesh for the non-self-consistent bands, spin-polarised): 4.2 min on 4 vCPUs (Intel Xeon).", "Together these used 19 vCPU-minutes."]}}